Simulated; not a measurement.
{"formula": "AgPaI6", "space_group": "C2/m", "property": "relaxed structure and formation energy", "method": {"name": "r²SCAN+rVV10", "program": "dft", "known_error": "On compounds of Pa to Cm in our tests, with or without rVV10, it missed over 50 measured formation enthalpies by 0.07 to 0.08 eV per atom and 147 volumes by 2.2% on average. Its competing phases and elements may have used any of our builds. Put on one zero, their energies agreed within 0.13 meV per atom in nine of ten, but about one magnetic run in fifty ended in another state."}, "notes": ["The values with spin–orbit coupling rest on a further run, with no atom moved. All the others leave it out. With Pa to Cm we haven't tested the coupling's effect on the formation energy against measurement, and it can differ much between functionals and between programs.", "The hull is built from a list of measured and predicted phases of these elements, in the same method. Most of those were relaxed by a learned potential and then loosely by DFT, which in a few left the potential's cell as it was.", "In our tests the cohesive energies of 22 transition metals missed by 0.4 eV per atom on average, and a compound carries its elements' errors in proportion.", "In our tests the cohesive energies of Th to Cm missed by up to 1 eV per atom.", "A label such as I1 counts that element's sites, in the structure's order.", "Our list of phases has no other structure of this formula, so none was compared.", "Few compounds of Pa have been made, so a missing competing phase is likelier than usual.", "Protactinium has no stable isotope, so this crystal is radioactive.", "Where empty 5f levels set the gap, that in r²SCAN+rVV10 can be far narrower than a hybrid functional's, and we haven't tested it against measurement.", "With spin–orbit coupling a gap in r²SCAN+rVV10 is usually too narrow, so it needn't be nearer the real one than the gap without."], "structure": {"cell": {"a": 7.362, "b": 12.746, "c": 7.338, "beta": 112.36}, "sites": [["Ag", "2a", 0, 0, 0], ["Pa", "2d", 0, 0.5, 0.5], ["I", "4i", 0.26, 0, 0.7375], ["I", "8j", 0.2516, 0.1682, 0.2487]], "relaxed_in": "r²SCAN+rVV10", "before_relaxation": {"source": "a calculated one from the Open Quantum Materials Database", "space_group": "C2/m", "cell": {"a": 7.621, "b": 14.05, "c": 7.62, "beta": 114.57}, "sites": [["Ag", "2a", 0, 0, 0], ["Pa", "2d", 0, 0.5, 0.5], ["I", "4i", 0.2726, 0, 0.7273], ["I", "8j", 0.2494, 0.1531, 0.2496]]}}, "values": {"formation_energy_eV_per_atom": -0.85, "energy_above_hull_meV_per_atom": 0, "cohesive_energy_eV_per_atom": 3.19, "band_gap_eV": 0.91, "gap_is_direct": true, "least_direct_gap_eV": 0.91, "density_g_per_cm3": 5.74, "volume_Å3_per_atom": 39.8, "magnetic_order": "none", "formation_energy_with_spin_orbit_eV_per_atom": -0.854, "band_gap_with_spin_orbit_eV": 0.76, "least_direct_gap_with_spin_orbit_eV": 0.77, "dimensions_of_bonding": 2, "is_polar": false, "nearest_neighbours_Å": {"Pa–I": 2.92, "Ag–I": 2.96}, "neighbours": {"Ag": "6 I (4 at 2.96 and 2 at 3.19 Å) [AgI₆ octahedron]", "Pa": "6 I (2 at 2.92 and 4 at 2.96 Å) [PaI₆ octahedron]", "I1": "1 Pa at 2.92 Å and 1 Ag at 3.19 Å", "I2": "1 Pa at 2.96 Å and 1 Ag at 2.96 Å"}, "lowest_mixture_of_other_formulas": [{"formula": "PaI5", "space_group": "P-1", "share_of_atoms": 0.75, "formation_energy_eV_per_atom": -1.032, "structure_is_by_analogy": true}, {"formula": "AgI", "space_group": "P6_3mc", "share_of_atoms": 0.25, "formation_energy_eV_per_atom": -0.269, "structure_is_from": "the Materials Project"}], "energy_above_that_mixture_meV_per_atom": -8}, "notes_on_the_results": {"notes": ["DFT reaches this structure both by itself and after a learned potential has taken the relaxation's first steps. No distortion of lower symmetry was looked for, except any that an order of spins or orbitals brings, so the crystal may be unstable against one.", "Through its 6 I, Ag shares edges with 2 Pa, and corners with 2 Pa. Through its 6 I, Pa shares edges with 2 Ag, and corners with 2 Ag.", "The strongest bonds, judged by their lengths, form layers, and the shortest contact between those is I–I at 4.20 Å.", "The formation energy is relative to fcc Ag, tetragonal Pa and solid I₂.", "No moments survive from a start with parallel spins.", "The band gap is direct, at the zone-boundary point k = (0, 1, 0). Here k is in the reciprocal axes of the conventional cell.", "Spin–orbit coupling changes the gap by at most a third, and on average narrows the direct gaps by under a third of the least one, so the bands are taken not to be inverted by it."]}, "run_times": {"relaxation_and_ground_state": ["The learned potential PET-MAD, first guess at the structure, which DFT may not use (8 atoms): 8 s on 4 vCPUs (AMD EPYC).", "r²SCAN+rVV10 single point, 3 runs (8 atoms): from 13 s (36 k-points) to 22 s (3×3×3 k-mesh, spin-polarised) on 4 vCPUs (Intel Xeon), summing to 55 s.", "r²SCAN+rVV10 single point, 2 runs (8 atoms, 192 k-points): 5 to 12 s each on 16 vCPUs.", "r²SCAN+rVV10 relaxation, 3 runs (8 atoms): from 5 s (5×5×5 k-mesh, 2 steps) to 21 s (4×4×4 k-mesh, 8 steps) on 16 vCPUs, summing to 36 s.", "r²SCAN+rVV10 relaxation (8 atoms, 20 k-points, 6 steps): 22 s on 4 vCPUs (Intel Xeon).", "r²SCAN+rVV10 single point with band energies (8 atoms, 80 k-points, bands at 131 k-points): 17 s on 16 vCPUs (Intel Xeon).", "r²SCAN+rVV10 single point with band energies (8 atoms, 80 k-points, bands at 27 k-points): 35 s on 4 vCPUs (Intel Xeon).", "r²SCAN+rVV10+SOC single point with band energies, 2 runs (8 atoms, 36 k-points): 19 s (with a search for the band edges over many further k-points) and 21 s (bands at 10 k-points) on 16 vCPUs (Intel Xeon).", "Together these used 37 vCPU-minutes."]}}